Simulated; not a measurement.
{"formula": "CuScSnSe2S", "space_group": "Cmcm", "property": "elastic stiffness", "method": {"name": "r²SCAN, from the stresses under small strains with the atoms relaxed, at 0 K", "program": "dft", "known_error": "In our tests of r²SCAN on semiconductors and insulators without moments, the bulk modulus was typically 6% from the measured one (167 crystals), and the shear modulus 4%, mostly too high (57)."}, "notes": ["The values leave out spin–orbit coupling.", "The remaining notes are on the crystal's structure and ground state.", "r²SCAN puts Cu's and Ag's filled d levels too high, so such a compound's gap is typically 0.6 to 1.1 eV too narrow, and can close."], "caution": "Some of these results are doubtful; see the notes after them.", "values": {"bulk_modulus_GPa": null, "shear_modulus_GPa": null, "young_modulus_GPa": null, "poisson_ratio": null, "elastically_stable": null, "elastic_constants_GPa": null, "density_g_per_cm3": 5.53}, "structure": {"cell": {"a": 3.887, "b": 13.186, "c": 9.775}, "sites": [["Cu", "4c", 0, 0.4755, 0.25], ["Sc", "4a", 0, 0, 0], ["Sn", "4c", 0, 0.7403, 0.25], ["Se", "8f", 0, 0.3604, 0.0574], ["S", "4c", 0, 0.0724, 0.25]], "relaxed_in": "r²SCAN", "starting_structure": "a calculated one from the Open Quantum Materials Database"}, "ground_state": {"method": "r²SCAN", "program": "dft", "energy_above_hull_meV_per_atom": 61, "magnetic_order": "none"}, "notes_on_the_results": {"notes": ["A strain of about 1% moves atoms by up to 0.54 Å, and that cell ends about 10 meV per atom below the relaxed crystal. So the crystal is unstable, or only a small barrier keeps it from a lower structure, and there are no reliable elastic constants. Atoms of the site Sn move furthest, one of them roughly along a, under the strain ε₃ = +1%, ε₆ = −1.5% (x along a and y in the plane of a and b).", "A linear fit to the stresses all the same gives, in GPa, C₁₁ = 122, C₁₂ = 45.5, C₁₃ = 26.2, C₂₂ = 103, C₂₃ = 38.1, C₃₃ = 116, C₄₄ = 11.0, C₅₅ = 33.0, C₆₆ = 37.9 (atoms relaxed under strains of about 1%, x along a and y in the plane of a and b). Hill's mean of those gives a bulk modulus of 62.2 GPa and a shear modulus of 28.3 GPa. These numbers may be far off, and don't count as results.", "That fit includes the lower structure's stress, so its numbers aren't this crystal's."]}, "run_times": {"this_property": ["r²SCAN relaxation in a fixed cell for the elastic constants, 6 runs (12 atoms, 96 k-points): from 9 s (4 steps) to 43 s (8 steps) on 16 vCPUs, summing to 2.0 min."]}}